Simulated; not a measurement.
{"formula": "C6H6Cl2N4O2", "space_group": "P-1", "property": "relaxed structure and formation energy", "method": {"name": "r²SCAN+rVV10", "program": "dft", "known_error": "On molecular and organic crystals with hydrogen in our tests, none with a Hubbard U, it put 14 formation energies 0.1 eV per atom below their measured enthalpies, and made volumes 5% too small, on average. Its competing phases and elements may have used any of our builds. Put on one zero, their energies agreed within 0.13 meV per atom in nine of ten, but about one magnetic run in fifty ended in another state."}, "notes": ["The hull is built from a list of measured and predicted phases of these elements, in the same method. Most of those were relaxed by a learned potential and then loosely by DFT, which in a few left the potential's cell as it was.", "The formation energy leaves out zero-point energy, which matters with so much hydrogen, and in our tests those of compounds rich in N–H bonds lay 0.06 to 0.19 eV per atom below their measured enthalpies.", "The cohesive energy is relative to free atoms, and not to free molecules.", "An organic compound can lie far above the hull and still keep, since its bonds change only over high barriers.", "The groups are judged by their atoms' distances, and leave out bonds to metals.", "A label such as C1 counts that element's sites, in the structure's order.", "The formation energy is relative to graphite, H₂ molecules, O₂ molecules, N₂ molecules and Cl₂ molecules.", "Our list of phases has no other structure of this formula, so none was compared.", "In a crystal of molecules, the gap in r²SCAN+rVV10 was typically 35 to 45% narrower than by G₀W₀ in our tests."], "structure": {"cell": {"a": 7.236, "b": 9.579, "c": 13.288, "alpha": 97.57, "beta": 93.13, "gamma": 90.6}, "sites": [["C", "2i", 0.1097, 0.4906, 0.1553], ["C", "2i", 0.1245, 0.2724, 0.7168], ["C", "2i", 0.1417, 0.8286, 0.7556], ["C", "2i", 0.1456, 0.8558, 0.9227], ["C", "2i", 0.1674, 0.4211, 0.7668], ["C", "2i", 0.1734, 0.1103, 0.574], ["C", "2i", 0.339, 0.005, 0.2363], ["C", "2i", 0.3497, 0.4237, 0.2483], ["C", "2i", 0.3514, 0.3855, 0.0814], ["C", "2i", 0.3552, 0.7731, 0.4368], ["C", "2i", 0.3824, 0.8746, 0.286], ["C", "2i", 0.3868, 0.9318, 0.8451], ["H", "2i", 0.0288, 0.076, 0.567], ["H", "2i", 0.1142, 0.4553, 0.9258], ["H", "2i", 0.1467, 0.4935, 0.7106], ["H", "2i", 0.1918, -0.0014, 0.2134], ["H", "2i", 0.2291, 0.1112, 0.4999], ["H", "2i", 0.2524, 0.0413, 0.6187], ["H", "2i", 0.2479, 0.6944, 0.409], ["H", "2i", 0.314, 0.425, 0.7912], ["H", "2i", 0.3399, 0.813, 0.5162], ["H", "2i", 0.363, 0.0985, 0.292], ["H", "2i", 0.3872, 0.9807, 0.0765], ["H", "2i", 0.4906, 0.7272, 0.4254], ["O", "2i", 0.0479, 0.1818, 0.7555], ["O", "2i", 0.188, 0.2533, 0.6237], ["O", "2i", 0.3346, 0.8936, 0.3825], ["O", "2i", 0.4481, 0.7681, 0.2445], ["N", "2i", 0.0609, 0.4616, 0.8535], ["N", "2i", 0.051, 0.8055, 0.8365], ["N", "2i", 0.1894, 0.485, 0.2491], ["N", "2i", 0.1932, 0.4471, 0.0681], ["N", "2i", 0.3041, 0.8884, 0.7524], ["N", "2i", 0.3061, 0.9217, 0.9336], ["N", "2i", 0.4414, 0.368, 0.1689], ["N", "2i", 0.4426, 0.0144, 0.1483], ["Cl", "2i", 0.0276, 0.7698, 0.6395], ["Cl", "2i", 0.0473, 0.8291, 0.034], ["Cl", "2i", 0.4591, 0.411, 0.3662], ["Cl", "2i", 0.453, 0.3168, 0.9716]], "relaxed_in": "r²SCAN+rVV10", "before_relaxation": {"source": "a measured one from the Crystallography Open Database", "space_group": "P-1", "cell": {"a": 7.354, "b": 9.752, "c": 13.413, "alpha": 97.71, "beta": 92.71, "gamma": 90.22}, "sites": [["C", "2i", 0.1087, 0.4898, 0.155], ["C", "2i", 0.1208, 0.2724, 0.7175], ["C", "2i", 0.1492, 0.8273, 0.7573], ["C", "2i", 0.151, 0.8563, 0.9232], ["C", "2i", 0.1643, 0.4189, 0.7663], ["C", "2i", 0.1656, 0.1125, 0.5745], ["C", "2i", 0.3427, 0.0059, 0.2364], ["C", "2i", 0.3441, 0.4227, 0.2464], ["C", "2i", 0.3473, 0.3856, 0.0815], ["C", "2i", 0.356, 0.7739, 0.4323], ["C", "2i", 0.3849, 0.8765, 0.2844], ["C", "2i", 0.3874, 0.9307, 0.8456], ["H", "2i", 0.0368, 0.0849, 0.5682], ["H", "2i", 0.109, 0.456, 0.9184], ["H", "2i", 0.1405, 0.4833, 0.7162], ["H", "2i", 0.2112, 0.0066, 0.217], ["H", "2i", 0.2142, 0.1072, 0.5073], ["H", "2i", 0.2338, 0.0502, 0.6137], ["H", "2i", 0.2651, 0.7037, 0.4043], ["H", "2i", 0.2954, 0.426, 0.7871], ["H", "2i", 0.3371, 0.801, 0.5041], ["H", "2i", 0.3701, 0.0884, 0.2864], ["H", "2i", 0.39, 0.986, 0.0845], ["H", "2i", 0.4783, 0.7357, 0.4241], ["O", "2i", 0.0454, 0.1858, 0.7563], ["O", "2i", 0.1833, 0.2526, 0.625], ["O", "2i", 0.3375, 0.8941, 0.3797], ["O", "2i", 0.449, 0.7726, 0.2423], ["N", "2i", 0.0585, 0.4599, 0.8529], ["N", "2i", 0.0584, 0.8055, 0.8379], ["N", "2i", 0.1854, 0.4834, 0.2482], ["N", "2i", 0.1905, 0.4458, 0.0681], ["N", "2i", 0.3084, 0.8875, 0.7535], ["N", "2i", 0.3083, 0.9206, 0.9339], ["N", "2i", 0.437, 0.3684, 0.1682], ["N", "2i", 0.4456, 0.0142, 0.1488], ["Cl", "2i", 0.0391, 0.7681, 0.6429], ["Cl", "2i", 0.0516, 0.831, 0.0331], ["Cl", "2i", 0.449, 0.4082, 0.3634], ["Cl", "2i", 0.4505, 0.3192, 0.9728]]}}, "values": {"formation_energy_eV_per_atom": -0.288, "energy_above_hull_meV_per_atom": 253, "cohesive_energy_eV_per_atom": 4.68, "band_gap_eV": 3.91, "gap_is_direct": false, "least_direct_gap_eV": 3.97, "density_g_per_cm3": 1.73, "volume_Å3_per_atom": 11.39, "magnetic_order": "none", "covalent_groups_of_non_metals_per_formula_unit": {"C6H6Cl2N4O2": 1}, "dimensions_of_bonding": 0, "is_polar": false, "nearest_neighbours_Å": {"H–N": 1.02, "C–H": 1.09, "C–O": 1.21, "C–N": 1.31, "C–Cl": 1.72}, "neighbours": {"C1 and C12": "3 N at 1.33 to 1.36 Å", "C2 and C11": "2 O at 1.21 to 1.34 Å (124 to 125° apart) and 1 C at 1.51 to 1.52 Å", "C3, C4, C8 and C9": "2 N at 1.31 to 1.33 Å (128 to 129° apart) and 1 Cl at 1.72 to 1.74 Å", "C5 and C7": "2 H at 1.09 Å (108° apart), 1 N at 1.43 to 1.44 Å and 1 C at 1.51 to 1.52 Å (N–C–C 113°)", "C6 and C10": "3 H at 1.09 Å and 1 O at 1.44 Å", "H1, H3, H4, H5, H6, H7, H8, H9, H10 and H12": "1 C at 1.09 Å", "H2 and H11": "1 N at 1.02 Å, facing 1 N at 1.96 Å (N–H···N 174 to 175°)", "O1 and O4": "1 C at 1.21 Å", "O2 and O3": "2 C at 1.33 to 1.44 Å (114 to 116° apart)", "N1 and N8": "1 H at 1.02 Å and 2 C at 1.33 to 1.44 Å (C–N–C 122°)", "N2, N3, N4, N5, N6 and N7": "2 C at 1.31 to 1.36 Å (111 to 114° apart)", "Cl1, Cl2, Cl3 and Cl4": "1 C at 1.72 to 1.74 Å"}, "lowest_mixture_of_other_formulas": [{"formula": "NH4Cl", "space_group": "P-43m", "share_of_atoms": 0.45, "formation_energy_eV_per_atom": -0.706, "structure_is_from": "the Materials Project"}, {"formula": "C", "share_of_atoms": 0.242}, {"formula": "CO2", "space_group": "Pa-3", "share_of_atoms": 0.15, "formation_energy_eV_per_atom": -1.384, "structure_is_from": "the Materials Project"}, {"formula": "N2", "space_group": "P4_2/mnm", "share_of_atoms": 0.125, "formation_energy_eV_per_atom": -0.047, "structure_is_from": "the Materials Project"}, {"formula": "C2Cl6", "space_group": "Pnma", "share_of_atoms": 0.033, "formation_energy_eV_per_atom": -0.301, "structure_is_from": "the Materials Project"}], "energy_above_that_mixture_meV_per_atom": 253}, "measured": ["Measured at 150 K: a = 7.354 Å, b = 9.752 Å, c = 13.413 Å, α = 97.71°, β = 92.71° and γ = 90.22° (Vilela et al., Acta Crystallographica E, 2009; COD 2222906). The relaxed volume is 4.3% smaller. In the measured cell, the relaxed fractional coordinates put every atom but H within 0.10 Å of its measured place, and every H within 0.19 Å. A measured place of H is often rough, above all where it was found with X-rays, which hardly see H and put it too near the atom that it is bonded to.", "Measured: volume 11.90 Å³/atom (150 K, diffraction)."], "notes_on_the_results": {"notes": ["DFT reaches this structure both by itself and after a learned potential has taken the relaxation's first steps. No distortion of lower symmetry was looked for, except any that an order of spins or orbitals brings, so the crystal may be unstable against one.", "The strongest bonds, judged by their lengths, form separate C₆H₆O₂N₄Cl₂ groups, and the shortest contact between those is H–N at 1.96 Å. Between atoms other than H it is O–Cl at 2.93 Å.", "No moments survive from a start with parallel spins.", "The band gap is indirect, from the zone-boundary point k = (0.5, 0.5, −0.5) to the zone-boundary point k = (0, 0, 0.5). The least direct gap lies at a point near k = (0.28, −0.21, 0.39). Here k is in the reciprocal axes of the conventional cell."]}, "run_times": {"relaxation_and_ground_state": ["The learned potential PET-MAD, first guess at the structure, which DFT may not use (80 atoms): 63 s on 4 vCPUs (AMD EPYC).", "r²SCAN+rVV10 single point, 2 runs (80 atoms, 12 k-points, spin-polarised): 26 to 28 s each on 16 vCPUs (Intel Xeon).", "r²SCAN+rVV10 relaxation, 3 runs (80 atoms): from 17 s (8 k-points, 12 steps) to 58 s (48 k-points, 2 steps) on 16 vCPUs, summing to 1.7 min.", "r²SCAN+rVV10 single point with band energies, 2 runs (80 atoms, 12 k-points): 23 s (bands at 60 k-points) and 25 s (bands at 83 k-points) on 16 vCPUs (AMD EPYC).", "Together these used 59 vCPU-minutes."]}}